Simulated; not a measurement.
{"formula": "La2O2(O2)", "space_group": "C2/m", "property": "relaxed structure and formation energy", "method": {"name": "r²SCAN", "program": "dft", "known_error": "On oxides and halides in our tests, it missed measured formation enthalpies by 0.07 eV per atom and volumes by 1% on average. Its competing phases and elements may have used one too. Put on one zero, their energies agreed within 0.13 meV per atom in nine of ten, but about one magnetic run in fifty ended in another state."}, "notes": ["A learned potential took the relaxation's first steps, and DFT finished it. No distortion of lower symmetry was looked for, except any that an order of spins or orbitals brings, so the crystal may be unstable against one.", "The hull is built from a list of measured and predicted phases of these elements, in the same method. Most of those were relaxed by a learned potential and then loosely by DFT, which in a few left the potential's cell as it was.", "A label such as O1 counts that element's sites, in the structure's order.", "The formation energy is relative to double hcp La and O₂ molecules.", "The gap in r²SCAN is typically 20 to 30% too narrow, by our tests."], "values": {"formation_energy_eV_per_atom": -3.141, "energy_above_hull_meV_per_atom": 0, "cohesive_energy_eV_per_atom": 6.35, "band_gap_eV": 3.96, "gap_is_direct": false, "least_direct_gap_eV": 4.21, "density_g_per_cm3": 6.1, "volume_Å3_per_atom": 15.51, "magnetic_order": "none", "dimensions_of_bonding": 3, "is_polar": false, "nearest_neighbours_Å": {"O–O": 1.48, "La–O": 2.41}, "neighbours": {"La": "8 O at 2.41 to 2.69 Å [distorted LaO₈ cube]", "O1": "4 La (3 at 2.41 and 1 at 2.45 Å)", "O2": "1 O at 1.48 Å and 4 La (1 at 2.57, 2 at 2.65 and 1 at 2.69 Å)"}, "shortest_distances_of_other_pairs_Å": {"La–La": 3.84}, "lowest_mixture_of_other_formulas": [{"formula": "La2O3", "space_group": "P-3m1", "share_of_atoms": 0.833, "formation_energy_eV_per_atom": -3.683, "structure_is_from": "the Materials Project"}, {"formula": "O2", "space_group": "C2/m", "share_of_atoms": 0.167, "formation_energy_eV_per_atom": -0.028, "structure_is_from": "the Materials Project"}], "energy_above_that_mixture_meV_per_atom": -67}, "structure": {"cell": {"a": 6.811, "b": 4.126, "c": 6.684, "beta": 97.84}, "sites": [["La", "4i", 0.2009, 0, 0.2312], ["O", "4i", 0.1533, 0, 0.8614], ["O", "4i", 0.4271, 0, 0.5728]], "relaxed_in": "r²SCAN", "before_relaxation": {"source": "a calculated one from the Open Quantum Materials Database", "space_group": "C2/m", "cell": {"a": 6.77, "b": 4.093, "c": 6.661, "beta": 98}, "sites": [["La", "4i", 0.2011, 0, 0.2309], ["O", "4i", 0.1532, 0, 0.8621], ["O", "4i", 0.4254, 0, 0.573]]}}, "notes_on_the_results": {"notes": ["Through its 8 O, La shares edges with 12 La.", "Learned potentials relaxed some other structures of this formula and put them higher, and DFT didn't calculate them. The nearest is in space group P2_1/m, and is estimated to lie about 290 meV per atom higher.", "The relaxed crystal is itself among the listed phases, one built by analogy with a form of NdO₂.", "No moments survive from a start with parallel spins.", "The band gap is indirect, from a point near k = (0.67, 0, 0.33) to a point near k = (0.15, 0, −0.35). The least direct gap lies at a point near k = (0.5, 0, 0.03). Here k is in the reciprocal axes of the conventional cell."]}, "run_times": {"relaxation_and_ground_state": ["The learned potential PET-MAD, first guess at the structure, which DFT may not use (6 atoms): 10 s on 4 vCPUs (Intel Xeon).", "r²SCAN single point, 2 runs (6 atoms): 8 s (432 k-points) and 9 s (108 k-points, spin-polarised) on 4 vCPUs (Intel Xeon 6975P-C).", "r²SCAN relaxation (6 atoms, 108 k-points, 8 steps): 20 s on 4 vCPUs (Intel Xeon).", "r²SCAN single point with band energies, 3 runs (6 atoms, 108 k-points): from 5 s (bands at 55 k-points) to 7 s (bands at 180 k-points) on 4 vCPUs, summing to 17 s.", "Together these used 4.3 vCPU-minutes."]}}